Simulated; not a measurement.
{"formula": "BaNb2O6", "space_group": "C222_1", "property": "spin–orbit splittings at the band edges", "method": {"name": "r²SCAN with spin–orbit coupling", "program": "dft", "known_error": "In our tests on 11 semiconductors with no atom heavier than tellurium, r²SCAN's split-off energies were typically 5% under the measured ones (in Carrier and Wei, arXiv:cond-mat/0403409), while its gaps are usually too narrow, and its spin splittings have had only one test against measurement (Sakano et al., arXiv:1205.3005)."}, "notes": ["The bands, and so the gap, were made self-consistent with spin–orbit coupling, with no atom moved.", "Coordinates of k are in the reciprocal axes of the conventional cell.", "The remaining notes are on the crystal's structure and ground state.", "A real form can lie above another if it is made at high pressure or temperature. DFT can also misrank two forms, as r²SCAN puts rutile above anatase, and hcp Co above bcc.", "In a wide-gap oxide of Ti, V, Nb, Ta, Mo or W, the gap in r²SCAN is typically 0 to 15% below the measured edge of absorption, by our tests."], "values": {"r²SCAN_gap_without_the_coupling_eV": 3.45, "r²SCAN_gap_with_the_coupling_eV": 3.43, "valence_top_at": "near k = (0.16, 0.01, 0)", "conduction_bottom_at": "near k = (0, 0, 0.48)", "valence_spin_splitting_meV": 0, "conduction_spin_splitting_meV": 1, "conduction_spin_splitting_coefficient_α_eV_Å": "under 0.05"}, "measured": ["Measured: band gap 3.84 eV (powder, diffuse reflectance)."], "structure": {"cell": {"a": 7.821, "b": 12.278, "c": 10.34}, "sites": [["Ba", "4b", 0, 0.0735, 0.25], ["Ba", "4b", 0, 0.6304, 0.25], ["Nb", "8c", 0.2285, 0.3617, 0.0722], ["Nb", "8c", 0.2319, 0.1432, 0.9228], ["O", "4a", 0.1979, 0, 0], ["O", "4a", 0.8091, 0, 0], ["O", "8c", -0.0002, 0.3799, 0.4648], ["O", "8c", -0.0021, 0.1589, 0.6145], ["O", "8c", 0.2197, 0.2009, 0.3914], ["O", "8c", 0.2148, 0.4189, 0.25], ["O", "8c", 0.2192, 0.2035, 0.1078]], "relaxed_in": "r²SCAN", "starting_structure": "a measured one from the Crystallography Open Database"}, "ground_state": {"method": "r²SCAN", "program": "dft", "energy_above_hull_meV_per_atom": 7, "magnetic_order": "none"}, "notes_on_the_results": {"notes": ["Without the coupling, neither edge is a threefold level that lies clear of the other bands, so no split-off energy is given.", "Spins at the valence edge: the band's two branches lie within 1 meV of each other. The edge lies 0.126 Å⁻¹ from Γ, where time reversal makes them meet, and 8.1 meV higher than the band there. That is more than the splitting, so the edge has been moved by something else, and no Rashba coefficient describes it.", "Spins at the conduction edge: the band's two branches lie 1.0 meV apart. The edge lies 0.013 Å⁻¹ from the zone-boundary point k = (0, 0, 0.5), where time reversal makes them meet, and under 1 meV lower than the band there. Near that point they have no splitting that is linear in k, or one with a coefficient under 0.05 eV Å.", "The remaining notes are on the crystal's structure and ground state.", "The crystal lies 7 meV per atom above another structure of this formula, a measured one (COD 1534920) in space group P2_1/c."]}, "run_times": {"this_property": ["r²SCAN+SOC single point with band energies (36 atoms, 24 k-points, with a search for the band edges): 33 min on 16 vCPUs (AMD EPYC)."]}}